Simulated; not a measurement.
{"material": "amorphous Si₀.₆Ta₀.₄O₁.₆N₀.₄ on monolayer MoTe₂", "family": "amorphous insulators on monolayer channels", "design": {"channel": "MoTe2", "host": "Si", "guest": "Ta", "share": 0.4, "nitrogen": 0.2}, "what": "one periodic stack of amorphous Si₀.₆Ta₀.₄O₁.₆N₀.₄ and monolayer MoTe₂, with two interfaces", "formula": "Mo12Ta20H8N20O84Si30Te24", "method": "A stack is periodic, with one perfect trigonal prismatic sheet of 12 formula units between the two faces of a film of the insulator. The film was melted and quenched alone by the learned potential PET-MAD, with every mass set to 25 u, and four hydrogens on each face, which extra anions balance (two H₂O in an oxide). Restraints kept it within 21 Å, the anions apart, and each hydrogen on an anion near its face. That potential, with D3's dispersion, laid the sheet on the film and set the stack's height. Then r²SCAN+rVV10 relaxed its atoms for up to about eight steps at Γ, and r²SCAN at one other k-point lined up the sheet and the film's middle by the potentials at their atoms. The insulator's edges are medians over 6 cells of the glass alone, which PET-MAD quenched and r²SCAN relaxed. They are from PBE0 with 1/ε∞ of exact exchange, in one snapshot of PET-MAD's zero-point and 300 K vibrations. The sheet is cut from the 2H crystal, as r²SCAN+rVV10 relaxes that. Its edges are the free sheet's in HSE06, each moved as spin–orbit coupling moves r²SCAN's. The code is our DFT code, but for the crystal, the spin–orbit shifts and the glass's ε∞, which are VASP's.", "check_against_measurements": {"summary": "This method failed its check, against 20 barriers for holes by photoemission on MoS₂ and WS₂ of one or more layers. A change of insulator was 1.31 eV off (root mean square), where 0.5 was allowed and predicting no change gives 1.28. The values were 1.0 eV off, and the worst, one each of TiO₂ and ZnO, 2.5 eV. Three changes of channel on silica were 0.95 eV off, against 0.57. Six conduction edges by internal photoemission were from 0.4 eV too low to 1.4 eV too high. These figures are from before hydrogen was tethered to the anions in the melt. The channel's gap, which the barrier for electrons subtracts, is unchecked, as are the density, the permittivity and the bonds.", "properties": {}}, "caveats": ["The barriers rest on the dipoles of the film's faces, which the potential and the assumed amount of hydrogen set, and the standard errors leave that out. The potential feels no long-range field, and nothing keeps a film unpolarised. So a stack's barriers are for the film's middle, between faces whose own can differ by 2 eV. An insulator that is grown on a sheet may meet it quite differently, and its screening of the sheet's gap isn't included.", "A stack has a gap if r²SCAN gives it over 0.3 eV at its one k-point. The others are averaged in, and the mean is unsound if they are the majority.", "By our own rule, a cell is partly crystallised if its cations' strongest Bragg peak is over half a perfect crystal's. Glassy ones have 0.15 to 0.4 of it, and some lie between.", "The hybrid's gaps of these glasses can miss those of real films by about 2 eV either way. Silica's is 9.9 eV against a measured 8.9 (Afanas'ev and Stesmans, 2000).", "The quick quench leaves defects in some films, such as molecules of water, or silicon with under four anions."], "against_photoemission": "This very pair wasn't compared. In the check's SiO₂ on multilayer MoTe₂, the insulator's conduction edge over the channel's valence edge is 0.28 eV below one group's measured value. Nitrogen moves the valence edge, and this design may miss by another amount.", "this_stack": {"electron_barrier_ev": 0.854, "hole_barrier_ev": 3.229, "r2scan_gap_at_one_k_point_ev": 1.103}, "mean_of_all_stacks": {"electron_barrier_ev": 0.957, "hole_barrier_ev": 3.138, "percent_with_a_gap": 93.75}, "partly_crystallised": false, "strongest_bragg_peak_of_the_cations": 0.182, "closest_pair_across_without_hydrogen": {"atoms": "Te–O", "angstrom": 3.02}, "hydrogens_on_no_anion": 0, "oxygens_with_two_or_more_hydrogens": 0, "silicons_with_under_four_anions": 1, "quench_ps": 14.1, "structure_from_learned_potential": {"lattice_angstrom": [[12.271, 0.0, 0.0], [-6.135, 10.627, 0.0], [0.0, 0.0, 28.656]], "sites_fractional": [["Mo", 0.1752, 0.6562, 0.062], ["Te", 0.8403, 0.322, 0.9996], ["Te", 0.8401, 0.3226, 0.1239], ["Mo", 0.3405, 0.989, 0.0632], ["Te", 0.0081, 0.657, 0.9996], ["Te", 0.0077, 0.6563, 0.1239], ["Mo", 0.1746, 0.1563, 0.0629], ["Te", 0.8427, 0.8232, 0.0013], ["Te", 0.8418, 0.8227, 0.1257], ["Mo", 0.3423, 0.4901, 0.062], ["Te", 0.0073, 0.1551, 0.0], ["Te", 0.0081, 0.1573, 0.1256], ["Mo", 0.5081, 0.8231, 0.063], ["Te", 0.1749, 0.4892, 0.9994], ["Te", 0.1762, 0.4901, 0.1242], ["Mo", 0.5082, 0.3234, 0.0629], ["Te", 0.1754, 0.9903, 1.0], ["Te", 0.1747, 0.9898, 0.1258], ["Mo", 0.6747, 0.6563, 0.0631], ["Te", 0.3412, 0.3221, 0.9998], ["Te", 0.3416, 0.3239, 0.1251], ["Mo", 0.8409, 0.9897, 0.0632], ["Te", 0.5093, 0.6576, 0.9998], ["Te", 0.5074, 0.6559, 0.1255], ["Mo", 0.6738, 0.1552, 0.0627], ["Te", 0.3422, 0.8237, 1.0], ["Te", 0.3402, 0.8219, 0.1257], ["Mo", 0.8403, 0.4897, 0.0619], ["Te", 0.5067, 0.1549, 0.0008], ["Te", 0.5074, 0.156, 0.1256], ["Mo", 0.0093, 0.8243, 0.0628], ["Te", 0.6734, 0.4895, 0.9996], ["Te", 0.6753, 0.4897, 0.1253], ["Mo", 0.0082, 0.3231, 0.0621], ["Te", 0.6748, 0.9894, 0.0003], ["Te", 0.6738, 0.9892, 0.1257], ["O", 0.6426, 0.2032, 0.4182], ["O", 0.4561, 0.6355, 0.7829], ["O", 0.9357, 0.8395, 0.3135], ["O", 0.4596, 0.0933, 0.5499], ["Ta", 0.04, 0.0862, 0.7201], ["O", 0.6997, 0.4156, 0.61], ["Si", 0.6057, 0.1415, 0.5316], ["N", 0.5811, 0.0304, 0.4891], ["N", 0.6521, 0.3711, 0.7085], ["O", 0.4374, 0.1473, 0.6938], ["N", 0.4412, 0.6411, 0.3018], ["Si", 0.6632, 0.3295, 0.3942], ["O", 0.4044, 0.7756, 0.7232], ["N", 0.8845, 0.6107, 0.3603], ["Ta", 0.5525, 0.6281, 0.6479], ["O", 0.1293, 0.4935, 0.4456], ["Si", 0.591, 0.2108, 0.7006], ["N", 0.6799, 0.2964, 0.5197], ["O", 0.1572, 0.7345, 0.508], ["Ta", 0.3396, 0.6511, 0.5773], ["N", 0.9426, 0.5334, 0.5531], ["Ta", 0.3118, 0.6693, 0.3134], ["O", 0.2176, 0.7753, 0.4163], ["Si", 0.8855, 0.4815, 0.3408], ["O", 0.9701, 0.2981, 0.5368], ["N", 0.1033, 0.2491, 0.6818], ["O", 0.0049, 0.7411, 0.6257], ["O", 0.5554, 0.0977, 0.8341], ["O", 0.3983, 0.2139, 0.3099], ["O", 0.8472, 0.8215, 0.5087], ["O", 0.1375, 0.0053, 0.2673], ["N", 0.4121, 0.547, 0.6036], ["N", 0.1965, 0.5091, 0.538], ["Si", 0.0061, 0.979, 0.2918], ["N", 0.443, 0.5598, 0.6984], ["N", 0.909, 0.316, 0.625], ["O", 0.1225, 0.0862, 0.7835], ["O", 0.438, 0.9889, 0.4113], ["Si", 0.442, 0.5117, 0.7542], ["Ta", 0.5632, 0.7808, 0.7322], ["O", 0.2947, 0.5947, 0.8592], ["O", 0.3838, 0.1729, 0.8407], ["O", 0.5259, 0.4503, 0.7654], ["Si", 0.7806, 0.904, 0.8547], ["O", 0.9146, 0.1267, 0.4013], ["Ta", 0.0811, 0.2376, 0.5346], ["Si", 0.724, 0.4742, 0.6625], ["O", 0.2134, 0.5654, 0.3605], ["O", 0.6805, 0.719, 0.7416], ["Si", 0.8292, 0.9278, 0.5386], ["Ta", 0.2876, 0.0214, 0.5649], ["O", 0.1754, 0.3224, 0.4803], ["O", 0.248, 0.1069, 0.5122], ["O", 0.9438, 0.4974, 0.289], ["O", 0.773, 0.0656, 0.6455], ["O", 0.7486, 0.7792, 0.8255], ["O", 0.276, 0.2333, 0.3814], ["N", 0.9772, 0.0553, 0.529], ["O", 0.2073, 0.5834, 0.7542], ["O", 0.4355, 0.436, 0.3366], ["O", 0.258, 0.9518, 0.3528], ["Si", 0.7577, 0.1785, 0.6228], ["Si", 0.9837, 0.6896, 0.6788], ["O", 0.6441, 0.9412, 0.7553], ["Ta", 0.0985, 0.7427, 0.5708], ["O", 0.7096, 0.9247, 0.5148], ["O", 0.1543, 0.6266, 0.5982], ["O", 0.2688, 0.8676, 0.5892], ["O", 0.5039, 0.6318, 0.3929], ["N", 0.0977, 0.8963, 0.551], ["O", 0.1208, 0.7004, 0.6926], ["Si", 0.4111, 0.3028, 0.355], ["Ta", 0.2535, 0.665, 0.6894], ["O", 0.7499, 0.4414, 0.4303], ["Ta", 0.8091, 0.7396, 0.3604], ["O", 0.1162, 0.3359, 0.3811], ["O", 0.0119, 0.4949, 0.2061], ["O", 0.3724, 0.8254, 0.3437], ["O", 0.6642, 0.01, 0.4012], ["O", 0.73, 0.8601, 0.9081], ["O", 0.9824, 0.6164, 0.4481], ["N", 0.7817, 0.8708, 0.3798], ["O", 0.3001, 0.4086, 0.7737], ["O", 0.8246, 0.2312, 0.8069], ["Si", 0.5318, 0.2192, 0.8409], ["Ta", 0.6719, 0.0812, 0.7968], ["O", 0.6063, 0.6629, 0.4788], ["O", 0.6158, 0.3208, 0.8014], ["Si", 0.6452, 0.4282, 0.7631], ["Si", 0.5083, 0.5883, 0.3393], ["O", 0.9075, 0.9359, 0.7601], ["Si", 0.1128, 0.7457, 0.4564], ["O", 0.9694, 0.4421, 0.3744], ["Si", 0.0489, 0.5885, 0.2515], ["Si", 0.7474, 0.6872, 0.4819], ["O", 0.0852, 0.8623, 0.4553], ["Ta", 0.0206, 0.3443, 0.6785], ["O", 0.5271, 0.3185, 0.3865], ["N", 0.6364, 0.8094, 0.6651], ["N", 0.0411, 0.7204, 0.2427], ["O", 0.935, 0.9986, 0.8513], ["N", 0.1762, 0.4866, 0.66], ["O", 0.0752, 0.3756, 0.815], ["O", 0.3642, 0.556, 0.4669], ["O", 0.6577, 0.1955, 0.6546], ["Ta", 0.8305, 0.7407, 0.7713], ["Ta", 0.0819, 0.9828, 0.497], ["O", 0.9115, 0.9822, 0.675], ["Ta", 0.0991, 0.1752, 0.3893], ["Ta", 0.292, 0.0412, 0.2961], ["O", 0.9345, 0.7519, 0.7166], ["Ta", 0.7583, 0.4508, 0.5471], ["O", 0.0809, 0.0727, 0.4391], ["O", 0.5918, 0.2852, 0.8905], ["O", 0.0506, 0.0845, 0.3331], ["O", 0.1954, 0.6287, 0.2632], ["Si", 0.3216, 0.1594, 0.672], ["O", 0.7382, 0.5763, 0.516], ["Si", 0.5807, 0.0573, 0.4307], ["O", 0.296, 0.1066, 0.6185], ["Ta", 0.0301, 0.4538, 0.5747], ["O", 0.9615, 0.3708, 0.7363], ["O", 0.9634, 0.1685, 0.7576], ["Si", 0.4977, 0.6634, 0.4468], ["O", 0.9161, 0.9926, 0.2538], ["O", 0.6574, 0.6345, 0.3296], ["N", 0.1855, 0.2902, 0.5883], ["O", 0.3593, 0.3066, 0.667], ["Si", 0.0999, 0.4561, 0.3913], ["O", 0.1864, 0.0813, 0.6974], ["O", 0.7419, 0.3599, 0.3451], ["Si", 0.781, 0.9372, 0.6458], ["O", 0.7146, 0.9862, 0.8393], ["Ta", 0.2679, 0.3825, 0.6411], ["Si", 0.3208, 0.8837, 0.383], ["O", 0.69, 0.1258, 0.573], ["O", 0.3654, 0.9902, 0.2571], ["Si", 0.5618, 0.8829, 0.5037], ["O", 0.9839, 0.8294, 0.8113], ["O", 0.622, 0.1426, 0.7429], ["O", 0.6692, 0.5714, 0.6559], ["Si", 0.0014, 0.9698, 0.8072], ["O", 0.5188, 0.8041, 0.4538], ["Si", 0.7871, 0.9999, 0.3948], ["O", 0.7679, 0.5621, 0.7764], ["O", 0.8732, 0.5427, 0.6743], ["N", 0.8043, 0.686, 0.4287], ["N", 0.458, 0.7834, 0.5433], ["Si", 0.9581, 0.2845, 0.7803], ["O", 0.3609, 0.7311, 0.6383], ["Si", 0.2197, 0.4759, 0.4827], ["Si", 0.858, 0.5851, 0.4185], ["O", 0.8001, 0.8951, 0.5937], ["Ta", 0.2395, 0.5073, 0.8017], ["H", 0.9446, 0.4115, 0.213], ["H", 0.118, 0.8013, 0.2331], ["H", 0.9556, 0.056, 0.2301], ["H", 0.9849, 0.7379, 0.2634], ["H", 0.3296, 0.1497, 0.8138], ["H", 0.38, 0.6585, 0.866], ["H", 0.7207, 0.779, 0.9147], ["H", 0.5503, 0.2366, 0.9179]]}, "structure_after_r2scan": {"lattice_angstrom": [[12.271, 0.0, 0.0], [-6.135, 10.627, 0.0], [0.0, 0.0, 28.656]], "sites_fractional": [["Mo", 0.1756, 0.6394, 0.0645], ["Te", 0.8409, 0.3071, 0.0023], ["Te", 0.8403, 0.3066, 0.1266], ["Mo", 0.3388, 0.9726, 0.0651], ["Te", 0.0084, 0.6411, 0.002], ["Te", 0.0088, 0.6437, 0.1257], ["Mo", 0.1758, 0.1397, 0.065], ["Te", 0.8415, 0.807, 0.0037], ["Te", 0.8423, 0.8078, 0.1276], ["Mo", 0.3411, 0.4734, 0.0644], ["Te", 0.0077, 0.1402, 0.0026], ["Te", 0.0081, 0.141, 0.1273], ["Mo", 0.509, 0.8093, 0.0653], ["Te", 0.1752, 0.4735, 0.0013], ["Te", 0.1772, 0.4743, 0.1274], ["Mo", 0.5091, 0.3093, 0.0652], ["Te", 0.176, 0.9756, 0.0012], ["Te", 0.175, 0.9742, 0.1285], ["Mo", 0.6746, 0.6389, 0.0654], ["Te", 0.3418, 0.3069, 0.002], ["Te", 0.3416, 0.3078, 0.1277], ["Mo", 0.8388, 0.9741, 0.0652], ["Te", 0.5091, 0.6419, 0.0025], ["Te", 0.5075, 0.6403, 0.1276], ["Mo", 0.6741, 0.1391, 0.0652], ["Te", 0.3418, 0.8074, 0.0022], ["Te", 0.3402, 0.8063, 0.128], ["Mo", 0.8397, 0.4744, 0.0647], ["Te", 0.5073, 0.1402, 0.0034], ["Te", 0.5068, 0.1401, 0.1277], ["Mo", 0.0111, 0.8113, 0.0643], ["Te", 0.6743, 0.4745, 0.0017], ["Te", 0.6751, 0.474, 0.1286], ["Mo", 0.0096, 0.3091, 0.0648], ["Te", 0.6737, 0.9752, 0.002], ["Te", 0.674, 0.974, 0.1287], ["O", 0.6349, 0.2039, 0.4168], ["O", 0.449, 0.6317, 0.7796], ["O", 0.9281, 0.8394, 0.3135], ["O", 0.4731, 0.1096, 0.5478], ["Ta", 0.0413, 0.0905, 0.7129], ["O", 0.7066, 0.4184, 0.6102], ["Si", 0.6181, 0.1493, 0.5309], ["N", 0.5884, 0.0374, 0.488], ["N", 0.6574, 0.3769, 0.7082], ["O", 0.4379, 0.1533, 0.6959], ["N", 0.4473, 0.6516, 0.3059], ["Si", 0.6604, 0.3321, 0.3927], ["O", 0.3868, 0.7619, 0.7204], ["N", 0.8865, 0.6128, 0.3616], ["Ta", 0.5515, 0.6269, 0.6465], ["O", 0.1366, 0.5043, 0.4465], ["Si", 0.5917, 0.2157, 0.7002], ["N", 0.7035, 0.3056, 0.5209], ["O", 0.1565, 0.7346, 0.5084], ["Ta", 0.3541, 0.6619, 0.5763], ["N", 0.9591, 0.5409, 0.5623], ["Ta", 0.3128, 0.6732, 0.3134], ["O", 0.2115, 0.7733, 0.4163], ["Si", 0.8886, 0.4838, 0.3421], ["O", 0.983, 0.3082, 0.5436], ["N", 0.1149, 0.2521, 0.6773], ["O", 0.014, 0.7555, 0.6257], ["O", 0.5467, 0.1024, 0.8331], ["O", 0.3904, 0.2133, 0.3087], ["O", 0.8517, 0.8227, 0.5105], ["O", 0.1297, 0.0036, 0.2666], ["N", 0.4153, 0.5477, 0.6008], ["N", 0.2003, 0.5245, 0.5405], ["Si", 0.0003, 0.9792, 0.2918], ["N", 0.4416, 0.5566, 0.6966], ["N", 0.9045, 0.3044, 0.6293], ["O", 0.1104, 0.1076, 0.7781], ["O", 0.432, 0.9851, 0.4142], ["Si", 0.4404, 0.5081, 0.7527], ["Ta", 0.5496, 0.7762, 0.73], ["O", 0.2716, 0.6074, 0.8468], ["O", 0.3882, 0.1947, 0.8331], ["O", 0.5294, 0.4536, 0.7649], ["Si", 0.7759, 0.9104, 0.8546], ["O", 0.9112, 0.1234, 0.4022], ["Ta", 0.0839, 0.239, 0.5347], ["Si", 0.7286, 0.4796, 0.6622], ["O", 0.2124, 0.5662, 0.3599], ["O", 0.6763, 0.7235, 0.7418], ["Si", 0.832, 0.9308, 0.5379], ["Ta", 0.3008, 0.0325, 0.563], ["O", 0.1789, 0.3338, 0.4823], ["O", 0.2517, 0.1082, 0.5107], ["O", 0.9512, 0.498, 0.2915], ["O", 0.7593, 0.0578, 0.6485], ["O", 0.7506, 0.7883, 0.8248], ["O", 0.2732, 0.2344, 0.3816], ["N", 0.9806, 0.0561, 0.5307], ["O", 0.197, 0.5552, 0.7401], ["O", 0.4289, 0.4369, 0.3359], ["O", 0.2545, 0.9569, 0.3551], ["Si", 0.752, 0.1731, 0.6243], ["Si", 0.9867, 0.702, 0.6785], ["O", 0.6195, 0.9338, 0.7553], ["Ta", 0.1084, 0.752, 0.5717], ["O", 0.7225, 0.9356, 0.5093], ["O", 0.1715, 0.6471, 0.6061], ["O", 0.2832, 0.878, 0.5853], ["O", 0.5027, 0.6225, 0.3971], ["N", 0.1076, 0.9034, 0.5518], ["O", 0.1211, 0.7086, 0.6936], ["Si", 0.4063, 0.3033, 0.3534], ["Ta", 0.2429, 0.6613, 0.6806], ["O", 0.744, 0.4421, 0.4299], ["Ta", 0.8076, 0.7405, 0.3614], ["O", 0.1133, 0.3366, 0.3839], ["O", 0.0112, 0.4908, 0.2077], ["O", 0.3675, 0.828, 0.3444], ["O", 0.6605, 0.0123, 0.3992], ["O", 0.7389, 0.8742, 0.9088], ["O", 0.977, 0.6139, 0.4509], ["N", 0.7754, 0.8675, 0.3818], ["O", 0.2997, 0.4038, 0.7721], ["O", 0.8185, 0.219, 0.8058], ["Si", 0.5325, 0.2298, 0.8393], ["Ta", 0.6583, 0.0764, 0.7969], ["O", 0.6102, 0.665, 0.4828], ["O", 0.6291, 0.3334, 0.8022], ["Si", 0.6523, 0.4366, 0.7627], ["Si", 0.5076, 0.5886, 0.3419], ["O", 0.8977, 0.9504, 0.7559], ["Si", 0.1085, 0.744, 0.457], ["O", 0.9692, 0.4444, 0.3778], ["Si", 0.0542, 0.5857, 0.2526], ["Si", 0.7517, 0.6886, 0.4836], ["O", 0.0819, 0.8616, 0.4557], ["Ta", 0.012, 0.3345, 0.6821], ["O", 0.5254, 0.3224, 0.3839], ["N", 0.633, 0.8075, 0.6653], ["N", 0.0547, 0.7232, 0.2498], ["O", 0.9264, 0.0167, 0.8466], ["N", 0.1578, 0.4763, 0.6518], ["O", 0.0675, 0.3697, 0.8078], ["O", 0.3695, 0.5663, 0.473], ["O", 0.65, 0.1944, 0.6529], ["Ta", 0.8284, 0.7518, 0.7697], ["Ta", 0.0841, 0.984, 0.4974], ["O", 0.9122, 0.9835, 0.669], ["Ta", 0.0962, 0.1756, 0.3898], ["Ta", 0.2835, 0.0391, 0.2964], ["O", 0.9366, 0.7662, 0.7151], ["Ta", 0.7761, 0.4584, 0.5491], ["O", 0.0828, 0.0804, 0.4416], ["O", 0.5814, 0.2883, 0.8905], ["O", 0.0468, 0.0818, 0.3345], ["O", 0.201, 0.6234, 0.2613], ["Si", 0.3248, 0.1637, 0.6711], ["O", 0.7503, 0.5803, 0.5175], ["Si", 0.5782, 0.0593, 0.4297], ["O", 0.3071, 0.1123, 0.6178], ["Ta", 0.0484, 0.4613, 0.5839], ["O", 0.9412, 0.382, 0.7343], ["O", 0.956, 0.193, 0.7387], ["Si", 0.5028, 0.6657, 0.4497], ["O", 0.9093, 0.9977, 0.256], ["O", 0.6556, 0.6316, 0.3318], ["N", 0.197, 0.2892, 0.5851], ["O", 0.3619, 0.3105, 0.6656], ["Si", 0.1022, 0.4606, 0.3926], ["O", 0.1876, 0.0803, 0.6952], ["O", 0.744, 0.3624, 0.345], ["Si", 0.7737, 0.9339, 0.6448], ["O", 0.695, 0.9782, 0.8394], ["Ta", 0.2669, 0.3812, 0.6385], ["Si", 0.3154, 0.8849, 0.3836], ["O", 0.6933, 0.1229, 0.573], ["O", 0.3596, 0.9883, 0.2591], ["Si", 0.573, 0.8918, 0.5022], ["O", 0.9853, 0.8532, 0.8073], ["O", 0.6223, 0.1475, 0.7424], ["O", 0.6711, 0.5744, 0.6551], ["Si", 0.992, 0.9884, 0.8025], ["O", 0.5259, 0.808, 0.4535], ["Si", 0.7821, 0.9983, 0.3955], ["O", 0.7723, 0.5741, 0.7745], ["O", 0.8775, 0.5547, 0.6737], ["N", 0.8046, 0.6879, 0.43], ["N", 0.4763, 0.7959, 0.5441], ["Si", 0.9439, 0.2903, 0.7749], ["O", 0.3781, 0.7339, 0.6374], ["Si", 0.2225, 0.486, 0.4852], ["Si", 0.8556, 0.5855, 0.4193], ["O", 0.7874, 0.8935, 0.5916], ["Ta", 0.2319, 0.5027, 0.7944], ["H", 0.9326, 0.4135, 0.2117], ["H", 0.1171, 0.7973, 0.2306], ["H", 0.9447, 0.0495, 0.2287], ["H", 0.9801, 0.7314, 0.2596], ["H", 0.3389, 0.1657, 0.805], ["H", 0.3484, 0.6669, 0.862], ["H", 0.7728, 0.8259, 0.923], ["H", 0.5461, 0.2345, 0.9174]]}, "definitions": "The barrier for holes is the channel's valence edge less the insulator's, and that for electrons is the insulator's conduction edge less the channel's. By our own rule, the glass's valence edge passes over one filled level for every 20 anions, which in oxides usually puts it 0.2 to 0.7 eV under the highest, and with nitrogen can put it further. Its conduction edge passes over up to as many empty levels that are spread over fewer than ten atoms.", "run_times": ["r²SCAN and HSE06 on the channel in our DFT code, 2 runs (3 to 12 atoms): 17 to 235 s each on 16 vCPUs (AMD EPYC, Intel Xeon).", "melt, quench and vibrations of the glass with PET-MAD, 6 runs (105 atoms): 845 to 952 s each on 4 vCPUs (Intel Xeon).", "r²SCAN relaxation of the glass in our DFT code, 6 runs (105 atoms): 141 to 367 s each on 16 vCPUs (AMD EPYC, Intel Xeon).", "levels of the glass in our DFT code, once with HSE06 and twice with dielectric-dependent PBE0, 6 runs (105 atoms): 187 to 433 s each on 16 vCPUs (AMD EPYC, Intel Xeon).", "melt and quench of the film with PET-MAD, 16 runs (162 atoms): 2,442 to 3,248 s each on 4 vCPUs (AMD EPYC).", "relaxation of the sheet on the film with PET-MAD and D3, 16 runs (198 atoms): 333 to 951 s each on 4 vCPUs (AMD EPYC, Intel Xeon).", "r²SCAN+rVV10 relaxation of the stack in our DFT code, 16 runs (198 atoms): 106 to 210 s each on 16 vCPUs (AMD EPYC, Intel Xeon)."]}